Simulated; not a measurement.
{"material": "amorphous SiO₂/largely crystalline HfO₂ with an oxide layer of 75% V and 25% Be", "family": "dipole layers between amorphous silica and largely crystalline hafnia", "design": {"dopant": "Be", "codopant": "V", "share": 75}, "added_cations_1e14_per_cm2": {"Be": 1.81, "V": 5.44}, "method": "Learned potentials made this structure. NEP89 quenched the two films, and PET-MAD relaxed them, and then, with every mass set to 25 u, melted the middle of the stack at 5000 K, held it at 3200 K for 4.5 ps, cooled it to 1400 K in 9 ps and then to 100 K, and relaxed it. r²SCAN at 500 eV (PAW, Γ point, dipole correction) then relaxed it for up to 12 steps, towards 0.12 eV/Å. Atoms tagged 0 stayed where the potentials put them, and those tagged 2 moved as one body. The undoped stacks' and crystalline oxides' values were calculated beforehand in the DFT code, with the same PAW files. A threshold shift is the vacuum step of a blank, which is the same stack with a layer of HfO₂, less this stack's.", "check_against_measurements": "This method missed its check: for six elements, differences between mean shifts were 0.32 V off, where 0.25 was allowed and predicting no change gives 0.44. That supports a large change's direction, and not its size. The other quantities are unchecked. No measured shift was compared for Be. No measured shift was compared for V.", "limits": "There is no silicon channel, gate metal or fixed charge, and the layer was put at the interface by hand. The potentials have no explicit long-range electrostatics. PET-MAD's energies favour large dipoles more than r²SCAN's do, so it probably exaggerates differences between layers. The slab's free faces can set its gap. The melt's height is fixed by an assumed volume for each oxide, which the added thickness mostly repeats.", "note": "This is one small glass. Its step scatters from glass to glass by 0.6 to 1.2 V, depending on the layer, so only the mean of many is a prediction. A state's shares are as the DFT code divides it among the atoms, and another division would give other shares.", "zero_of_the_shifts": "The blank only adds HfO₂ to HfO₂, which should shift nothing, yet its vacuum step lies 0.26 ± 0.05 V from that of the stack with no layer, for an unknown cause. So the zero of these shifts is unsure by about that much, and those from the blank were mostly more negative than the measured ones.", "threshold_shift_of_all_cells_V": {"mean": 0.0, "standard_error": 0.072, "cells": 127, "mean_from_the_stack_with_no_layer": 0.265}, "r2SCAN": {"vacuum_step_hafnia_less_silica_eV": -0.115, "slab_gap_eV": 0.547, "highest_filled_state_shares": {"O": 0.95, "Si": 0.0, "Hf": 0.04, "V": 0.01, "Be": 0.0}, "lowest_empty_state_shares": {"O": 0.22, "Si": 0.01, "Hf": 0.0, "V": 0.76, "Be": 0.01}, "threshold_shift_V": -0.861, "largest_force_left_eV_per_angstrom": 0.853, "dopants": {"Be": {"effective_coordination_number": 2.68, "oxygen_bond_angstrom": 1.532, "share_of_its_oxygens_on_Si": 0.67, "share_of_its_oxygens_on_Hf": 0.0}, "V": {"effective_coordination_number": 3.63, "oxygen_bond_angstrom": 1.717, "share_of_its_oxygens_on_Si": 0.27, "share_of_its_oxygens_on_Hf": 0.5}}, "Si_O_Si_bridges": 41, "oxygens_on_one_Si": 14, "O_O_bonds": 0}, "structure_from_the_learned_potentials": {"cell_angstrom": [10.5, 10.5, 30.0], "elements": "O O O O O O Si O Si Si Si O O O O O Si Si Si O O O O O O Si Si Si O O O Si O O O O Si O O O O Si O O O O Si Si O O Si Si O O Si O O O O O Si Si Si Si O O O Si O O O Si O O Hf O O Hf O Hf O O O Hf O Hf O O O O Hf O Hf Hf Hf Hf O O O O O O Hf O O O Hf O Hf O O O O Hf O O Hf Hf O O O Hf O O Hf O Hf O O O Hf Hf O O O Hf Hf O O O O Hf O O V O O O O O O V O O Be V O V O O O O O Be V O O O V", "tags": "1011100110110100010100100110001000010111100100001000111100111110010101012111221222212211122121112112112221111211222212122112211221112212211122211111111111111111111111111", "positions_angstrom": [[8.14, 2.772, 9.91], [5.072, 6.774, 6.749], [5.283, 6.398, 10.345], [7.589, 4.709, 11.649], [0.944, 8.062, 12.152], [7.881, 7.636, 6.411], [1.552, 8.604, 6.754], [4.309, 9.142, 16.042], [4.604, 5.036, 9.849], [4.148, 9.952, 6.586], [7.404, 0.782, 11.996], [5.533, 8.843, 10.897], [2.979, 3.093, 6.656], [1.67, 5.962, 16.765], [3.766, 5.393, 8.478], [9.77, 1.144, 8.843], [4.413, 2.364, 6.887], [2.638, 0.805, 13.22], [8.202, 1.289, 9.247], [3.622, 4.498, 11.092], [1.189, 4.68, 8.238], [5.832, 3.13, 6.579], [1.063, 0.408, 13.48], [2.469, 7.542, 7.618], [9.342, 5.638, 5.69], [1.37, 8.264, 10.638], [4.155, 3.218, 17.361], [9.357, 4.074, 6.137], [6.7, 7.83, 8.603], [0.802, 9.751, 7.617], [1.137, 6.819, 9.891], [0.252, 5.694, 9.099], [4.373, 0.968, 6.039], [9.897, 6.681, 8.098], [2.63, 5.498, 6.155], [7.771, 7.186, 10.83], [3.447, 0.871, 9.04], [6.662, 2.264, 11.912], [0.647, 9.663, 10.09], [5.793, 3.931, 9.855], [9.579, 6.322, 12.52], [7.42, 2.819, 6.859], [1.883, 1.278, 8.857], [2.248, 5.366, 14.305], [0.444, 3.66, 6.049], [4.423, 2.023, 8.476], [1.805, 4.212, 6.781], [0.62, 0.262, 8.857], [6.444, 10.429, 12.956], [3.784, 10.035, 8.179], [9.432, 7.019, 6.558], [6.34, 7.835, 7.025], [3.594, 9.914, 12.694], [9.657, 5.164, 10.17], [6.329, 7.618, 10.174], [2.964, 8.557, 10.471], [8.34, 2.939, 5.451], [7.462, 1.465, 7.792], [2.609, 2.09, 12.245], [3.978, 0.5, 10.502], [2.814, 5.311, 15.843], [8.638, 5.864, 11.242], [4.063, 9.512, 11.15], [3.541, 6.37, 7.204], [8.438, 3.956, 7.535], [7.583, 0.298, 10.377], [2.795, 9.296, 5.881], [7.01, 3.425, 10.841], [5.598, 9.187, 6.461], [8.964, 0.886, 12.518], [0.24, 7.899, 6.015], [9.93, 0.12, 13.619], [7.718, 3.14, 22.531], [0.787, 8.354, 20.681], [10.194, 4.757, 19.3], [8.235, 6.852, 18.676], [7.717, 10.141, 22.531], [3.879, 1.386, 23.028], [1.189, 1.389, 20.566], [1.214, 6.635, 24.123], [7.761, 1.388, 24.488], [10.246, 6.637, 22.729], [10.245, 3.137, 22.731], [2.048, 10.002, 20.437], [2.508, 4.886, 24.499], [1.214, 3.135, 24.124], [10.155, 3.934, 13.877], [3.11, 3.766, 16.222], [5.418, 4.223, 17.223], [7.761, 4.887, 24.486], [6.468, 3.134, 24.118], [9.024, 4.705, 20.871], [9.131, 4.886, 23.015], [2.319, 3.099, 20.388], [2.136, 6.749, 20.486], [5.132, 10.132, 14.518], [0.068, 1.385, 24.544], [0.826, 3.101, 18.839], [5.804, 9.349, 18.789], [5.322, 1.384, 24.549], [7.0, 5.701, 15.643], [1.263, 4.824, 20.641], [1.214, 10.134, 24.124], [0.067, 4.887, 24.545], [2.468, 6.639, 22.542], [3.807, 5.048, 20.902], [7.476, 4.449, 17.347], [5.774, 6.976, 17.967], [4.914, 0.679, 19.181], [10.244, 10.135, 22.732], [3.601, 3.697, 18.834], [7.743, 2.815, 16.235], [4.992, 10.135, 22.736], [6.468, 6.634, 24.117], [2.509, 1.389, 24.5], [5.321, 8.384, 24.549], [4.26, 8.357, 17.8], [9.131, 1.386, 23.016], [9.006, 1.599, 20.786], [2.466, 3.14, 22.54], [7.719, 6.639, 22.531], [4.906, 5.467, 19.245], [0.471, 6.592, 19.005], [2.509, 8.388, 24.497], [3.881, 8.385, 23.026], [6.335, 1.762, 19.883], [9.899, 8.331, 19.103], [5.321, 4.885, 24.549], [7.76, 8.387, 24.485], [8.764, 3.247, 18.684], [10.092, 1.471, 19.162], [7.628, 3.107, 20.456], [0.067, 8.384, 24.546], [4.992, 3.135, 22.736], [9.448, 0.814, 15.053], [6.468, 10.134, 24.118], [9.132, 8.385, 23.015], [6.7, 4.529, 19.3], [0.359, 10.108, 18.94], [3.692, 1.304, 20.707], [4.993, 6.634, 22.734], [3.879, 4.885, 23.027], [2.466, 10.141, 22.541], [3.213, 9.863, 18.768], [5.593, 6.29, 14.925], [5.802, 7.797, 14.333], [3.362, 8.389, 20.953], [3.65, 0.995, 14.48], [4.863, 5.198, 13.665], [8.212, 8.842, 20.091], [10.094, 8.05, 16.998], [0.372, 5.245, 13.44], [8.719, 0.708, 17.668], [4.483, 1.663, 17.487], [10.147, 7.932, 12.88], [6.942, 7.81, 19.345], [10.484, 6.456, 14.837], [3.371, 5.488, 12.745], [1.579, 4.668, 12.198], [6.684, 0.315, 15.713], [6.076, 6.907, 20.417], [3.441, 7.016, 12.491], [9.486, 5.214, 17.147], [2.457, 3.439, 11.686], [0.002, 6.495, 16.533], [3.307, 6.759, 18.794], [9.554, 9.073, 13.625], [4.091, 6.325, 15.963], [8.126, 1.126, 16.146]]}, "structure_after_r2SCAN": {"cell_angstrom": [10.5, 10.5, 30.0], "elements": "O O O O O O Si O Si Si Si O O O O O Si Si Si O O O O O O Si Si Si O O O Si O O O O Si O O O O Si O O O O Si Si O O Si Si O O Si O O O O O Si Si Si Si O O O Si O O O Si O O Hf O O Hf O Hf O O O Hf O Hf O O O O Hf O Hf Hf Hf Hf O O O O O O Hf O O O Hf O Hf O O O O Hf O O Hf Hf O O O Hf O O Hf O Hf O O O Hf Hf O O O Hf Hf O O O O Hf O O V O O O O O O V O O Be V O V O O O O O Be V O O O V", "tags": "1011100110110100010100100110001000010111100100001000111100111110010101012111221222212211122121112112112221111211222212122112211221112212211122211111111111111111111111111", "positions_angstrom": [[8.125, 2.771, 9.899], [5.072, 6.774, 6.749], [5.307, 6.385, 10.328], [7.525, 4.71, 11.589], [0.907, 8.062, 12.188], [7.881, 7.636, 6.411], [1.552, 8.604, 6.754], [4.264, 9.457, 16.022], [4.612, 5.04, 9.834], [4.148, 9.952, 6.586], [7.426, 0.809, 11.971], [5.502, 8.826, 10.897], [2.979, 3.093, 6.656], [1.556, 6.239, 16.652], [3.766, 5.393, 8.478], [9.77, 1.144, 8.843], [4.413, 2.364, 6.887], [2.669, 0.915, 13.151], [8.202, 1.289, 9.247], [3.614, 4.546, 11.073], [1.189, 4.68, 8.238], [5.832, 3.13, 6.579], [1.096, 0.558, 13.468], [2.469, 7.542, 7.618], [9.342, 5.638, 5.69], [1.324, 8.276, 10.673], [4.234, 3.642, 17.223], [9.357, 4.074, 6.137], [6.7, 7.83, 8.603], [0.802, 9.751, 7.617], [1.105, 6.825, 9.924], [0.252, 5.694, 9.099], [4.373, 0.968, 6.039], [9.897, 6.681, 8.098], [2.63, 5.498, 6.155], [7.772, 7.188, 10.829], [3.447, 0.871, 9.04], [6.631, 2.259, 11.879], [0.602, 9.663, 10.096], [5.763, 3.904, 9.808], [9.565, 6.157, 12.471], [7.42, 2.819, 6.859], [1.883, 1.278, 8.857], [2.258, 5.624, 14.222], [0.444, 3.66, 6.049], [4.423, 2.023, 8.476], [1.805, 4.212, 6.781], [0.62, 0.262, 8.857], [6.494, 10.439, 12.923], [3.784, 10.035, 8.179], [9.432, 7.019, 6.558], [6.34, 7.835, 7.025], [3.562, 9.978, 12.676], [9.62, 5.139, 10.11], [6.332, 7.622, 10.177], [2.908, 8.603, 10.469], [8.34, 2.939, 5.451], [7.462, 1.465, 7.792], [2.602, 2.128, 12.099], [4.01, 0.496, 10.482], [2.754, 5.596, 15.785], [8.611, 5.833, 11.199], [4.041, 9.519, 11.151], [3.541, 6.37, 7.204], [8.438, 3.956, 7.535], [7.599, 0.29, 10.37], [2.795, 9.296, 5.881], [6.969, 3.413, 10.805], [5.598, 9.187, 6.461], [8.976, 0.986, 12.491], [0.24, 7.899, 6.015], [9.965, 0.323, 13.634], [7.646, 3.832, 22.386], [0.77, 9.02, 20.532], [10.199, 5.391, 19.125], [8.177, 8.042, 18.246], [7.645, 10.833, 22.386], [3.807, 2.078, 22.883], [1.171, 2.083, 20.419], [1.142, 7.327, 23.978], [7.689, 2.08, 24.343], [10.174, 7.329, 22.584], [10.173, 3.829, 22.586], [1.992, 10.672, 20.328], [2.436, 5.578, 24.354], [1.142, 3.827, 23.979], [10.271, 4.19, 14.159], [3.048, 4.062, 16.174], [5.533, 4.446, 16.734], [7.689, 5.579, 24.341], [6.396, 3.826, 23.973], [8.975, 5.398, 20.65], [9.059, 5.578, 22.871], [2.351, 3.79, 20.223], [2.076, 7.406, 20.364], [5.177, 10.327, 14.497], [-0.004, 2.078, 24.399], [0.879, 3.763, 18.661], [5.821, 9.96, 18.909], [5.249, 2.077, 24.404], [7.036, 6.163, 15.474], [1.225, 5.48, 20.478], [1.142, 10.826, 23.979], [-0.005, 5.579, 24.4], [2.395, 7.331, 22.397], [3.749, 5.707, 20.754], [7.469, 4.802, 17.071], [5.685, 7.58, 17.904], [4.906, 1.292, 19.231], [10.172, 10.827, 22.588], [3.777, 4.3, 18.672], [7.873, 3.142, 16.014], [4.92, 10.827, 22.591], [6.396, 7.326, 23.972], [2.436, 2.081, 24.355], [5.249, 9.076, 24.404], [4.216, 8.965, 17.879], [9.059, 2.078, 22.871], [8.996, 2.278, 20.628], [2.394, 3.832, 22.396], [7.646, 7.331, 22.386], [4.941, 6.142, 19.155], [0.387, 7.256, 18.865], [2.437, 9.08, 24.353], [3.808, 9.077, 22.881], [6.3, 2.462, 19.809], [9.898, 9.018, 18.937], [5.249, 5.577, 24.404], [7.688, 9.079, 24.34], [8.801, 3.819, 18.496], [10.126, 2.143, 19.03], [7.645, 3.775, 20.302], [-0.005, 9.076, 24.401], [4.92, 3.827, 22.591], [9.506, 1.077, 15.038], [6.396, 10.826, 23.973], [9.06, 9.077, 22.87], [6.671, 5.088, 18.963], [0.372, 10.773, 18.788], [3.652, 2.019, 20.643], [4.92, 7.326, 22.589], [3.807, 5.577, 22.882], [2.394, 10.834, 22.397], [3.202, 10.562, 18.706], [5.53, 6.573, 14.855], [5.609, 8.078, 14.215], [3.346, 9.044, 20.781], [3.719, 1.194, 14.355], [4.893, 5.375, 13.606], [8.348, 9.282, 20.269], [10.347, 8.591, 16.736], [0.414, 5.395, 13.415], [8.666, 1.151, 17.652], [4.511, 2.09, 17.464], [10.375, 8.084, 13.3], [6.998, 8.564, 19.346], [10.584, 6.982, 14.559], [3.401, 5.58, 12.697], [1.563, 4.692, 12.196], [6.707, 0.622, 15.652], [6.208, 7.424, 20.277], [3.457, 7.086, 12.353], [9.349, 5.915, 17.03], [2.441, 3.503, 11.64], [-0.004, 7.02, 16.308], [3.224, 7.348, 18.668], [9.624, 9.275, 13.745], [4.06, 6.551, 15.888], [8.148, 1.453, 16.074]]}, "run_times": ["melt and quench of 2 cells with the learned potential PET-MAD, 64 runs (169 atoms): 3,076 to 5,686 s each on 4 vCPUs (AMD EPYC, Intel Xeon).", "r²SCAN relaxation, 127 runs (169 atoms): 107 to 1,197 s each on 16 vCPUs (AMD EPYC, Intel Xeon).", "HSE06 single point, 4 runs (169 atoms): 589 to 665 s each on 16 vCPUs (AMD EPYC)."]}